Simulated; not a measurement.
{"step": "AlH(CH3)2* + CuI* → AlH(CH3)2I* + Cu*", "face": "θ-CuAl₂(001)", "about": "Part of a network of reactions for the thermal atomic layer deposition of CuAl2 on itself. The slab was cut from the crystal at rev-vdW-DF2's lattice (a = 6.044, c = 4.870 Å), and is 7.1 Å thick, with its lowest 55% of atoms held and Al outermost. In rev-vdW-DF2 it had the lowest surface energy of 29 endings of 9 low-index faces that aren't polar, each in its smallest cell, at chemical potentials midway between those of the film's equilibria with its two neighbouring solids. In rev-vdW-DF2's tests of this slab with Cl, CO and an adatom, a finer k-mesh than the energies' moved an energy of adsorption by up to 0.07 eV (5.8%), a wider cell (where the site was the same) by 0.02 eV (1.8%), and more held layers by 0.10 eV (8.0%), where the percentages are of those energies' mean size. The film is taken to be this form of the crystal, though it may grow in another, or be amorphous.", "method": "Plane-wave PAW DFT in our DFT code. rev-vdW-DF2 made the structures and vibrations, from starts that learned potentials proposed, and r²SCAN+rVV10, optB88-vdW and RPBE are single points on those structures. optB88-vdW is close kin to rev-vdW-DF2, so their agreement shows little, and RPBE has no dispersion, so it binds large fragments too weakly. A star marks what is adsorbed. Each fragment is alone in its cell on a clean face, where a film that grows is crowded and rough. Energies are electronic, with no zero-point energy unless they say so. The slab is Al64Cu24, with its lowest 48 atoms held, in a cell of 1.46 nm² by 25 Å, with a dipole correction. Its k-mesh is 3×3 for structures and 3×3 for energies, which are extrapolated from a Gaussian smearing of 0.2 eV. Each energy had a search for lower electronic states. rev-vdW-DF2's also tested for a magnet, and the other methods have spin only where it found one. Wavenumbers are with the slab held still, so by the reduced mass the stretch of a bond to one of its atoms is too low, by up to about half where that atom is much the lighter. Reactants and products are each at their lowest found, and apart, from runs that aren't among those timed here. For a metal complex that any cycle doses, a whole silane, H2, O2, O3 and N2O, that is only among the forms in which it lands from the gas. Atoms count as bonded within 1.22 times the sum of their covalent radii plus 0.1 Å, and hollows of different stacking aren't told apart.", "search": "The learned potential PET-MAD began 36 scans and 80 guesses with the bonds half made, and refined the lowest, which it also tried at 24 other places. Another learned potential climbed from 32 copies of the lowest tops. DFT tried 1 of the lowest paths, and a lower one may exist. Moves between sites and conformers are taken to be faster than the step. One calculator jumped between all these structures, which is the likely cause of any warning on its trajectory's energy.", "known_errors": ["Against 15 barriers of small molecules on Ru, Rh, Ir and NiAl, derived from measurements (three are those of functionals that match molecular beams, one of them RPBE), the mean absolute error was 0.41 eV (46% of the mean size) in rev-vdW-DF2, 0.50 (55%) in r²SCAN+rVV10, 0.35 (39%) in optB88-vdW and 0.16 (18%) in RPBE. On average rev-vdW-DF2 put the 7 from the gas 0.56 eV (77%) too low, the 5 splittings on the surface 0.29 eV (31%) too low and the 3 recombinations 0.28 eV (22%) too high. In rev-vdW-DF2, 29 differences between them of over 0.2 eV (0.87 on average) were 58% off, and 86% had the right sign. So rev-vdW-DF2 missed our pass mark (0.2 eV and 25%, with differences under 50% off and 85% right in sign). RPBE met it. Trends between faces are barely tested. No measured case had a halogen, a precursor or a large ligand, or was on Mo or a silicide.", "In all 26 whole reactions that were checked against tabulated enthalpies (of metal halides, carbonyls and RuO₄), all four methods put the way from the gaseous precursor to the film too far uphill, by a mean 1.6 to 1.9 eV a molecule (47% to 57% of the mean size). Their spread doesn't show this error, and how it's shared among the steps is unknown.", "A random 162 steps were searched again on PET-MAD alone, about three times as hard and from another seed. In rev-vdW-DF2 its top was over 0.1 eV lower (about 14% of a typical barrier) in 24, and that much higher in 11. Only 10 of the lower ones were converged saddles that lead to the products, and those were at most 0.5 eV lower.", "As a test of the program alone, VASP made r²SCAN+rVV10 single points on the same structures for 1099 steps of smaller fragments without spin. Its barriers differed from our DFT code's by a mean 0.004 eV (0.6% of their mean size), and by at most 0.03."], "outcome": "The top is a saddle that was converged on DFT's forces, with a negative curvature along its mode. DFT relaxations from its two sides gave the structures before and after it. Those could stop at 0.05 eV/Å, so either may be a shelf and no true minimum.", "top_above_the_reactants_eV": {"rev-vdW-DF2": 0.63, "r²SCAN+rVV10": 0.6, "optB88-vdW": 0.59, "RPBE": 0.79, "range": "0.20 eV, 31% of their mean size (0.04 eV without RPBE)"}, "reaction_energy_eV": {"rev-vdW-DF2": 0.25, "r²SCAN+rVV10": 0.22, "optB88-vdW": 0.16, "RPBE": 0.29, "range": "0.13 eV, 57% of their mean size (0.09 eV without RPBE)", "signs": "agree"}, "rates": {"about": "By transition-state theory, at kT/h over the highest in free energy of the top and the two sides, with no tunnelling, diffusion or count of equivalent paths. Where two fragments meet, a constant is per site, and is to be multiplied by both coverages. The adsorbate's atoms vibrate harmonically on a rigid slab, with imaginary modes and those under 50 cm⁻¹ raised to that, which understates the entropy of what is loosely bound.", "°C": [200, 300, 400], "forward": {"rev-vdW-DF2_zero_point_change_to_the_top_eV": 0.01, "rev-vdW-DF2_prefactor_over_the_top_at_300_°C_per_s": "7.3e+11", "log10_rate_constant_per_s": {"rev-vdW-DF2": [5.1, 6.2, 7.1], "r²SCAN+rVV10": [5.4, 6.6, 7.3], "optB88-vdW": [5.6, 6.7, 7.4], "RPBE": [3.4, 4.8, 5.9], "range": [2.2, 1.9, 1.5], "range_without_RPBE": [0.5, 0.5, 0.3]}}, "backward": {"rev-vdW-DF2_zero_point_change_to_the_top_eV": -0.01, "rev-vdW-DF2_prefactor_over_the_top_at_300_°C_per_s": "1.9e+12", "log10_rate_constant_per_s": {"rev-vdW-DF2": [8.4, 9.1, 9.5], "r²SCAN+rVV10": [8.3, 9.0, 9.5], "optB88-vdW": [7.8, 8.6, 9.1], "RPBE": [7.1, 8.0, 8.6], "range": [1.3, 1.1, 0.9], "range_without_RPBE": [0.6, 0.5, 0.4]}}}, "in_rev-vdW-DF2": {"apart": {"AlH(CH3)2*": "Al to 3 Al; H to 1 Al", "CuI*": "Cu to 4 Al and 1 Cu; I to 1 Al", "AlH(CH3)2I*": "H to 1 Al; I to 1 Al", "Cu*": "Cu to 4 Al and 2 Cu"}, "along_the_path": {"before": {"eV_against_the_top_on_the_structures_mesh": -0.3, "parting_Cu11–I12_Å": 2.56, "forming_Al1–I12_Å": 4.4, "bonded": "Al to 2 Al; H to 1 Al; Cu to 3 Al and 2 Cu; I to 1 Al"}, "top": {"eV_against_the_top_on_the_structures_mesh": 0.0, "parting_Cu11–I12_Å": 3.37, "forming_Al1–I12_Å": 3.1, "bonded": "Al to 2 Al; H to 1 Al; Cu to 4 Al and 2 Cu; I to 1 Al"}, "after": {"eV_against_the_top_on_the_structures_mesh": -0.28, "parting_Cu11–I12_Å": 5.12, "forming_Al1–I12_Å": 2.73, "bonded": "H to 1 Al; Cu to 4 Al and 2 Cu; I to 1 Al"}}, "at_the_top": {"bonds_to_the_slab_Å": {"Al1–Al(s)": [2.67, 2.94], "H10–Al(s)": [1.7], "Cu11–Al(s)": [2.39, 2.4, 2.4, 2.63], "Cu11–Cu(s)": [2.53, 2.6], "I12–Al(s)": [2.82]}, "own_bonds_Å": {"Al1–C2": 1.98, "Al1–C6": 1.98, "Al1–H10": 1.81, "Al1–I12": 3.1}, "bader_charge_e": -1.94, "bader_charges_e": {"Al1": 2.06, "C2": -0.71, "C6": -0.7, "Cu11": -1.01, "I12": -0.65}, "work_function_eV": {"clean": 4.06, "with_it": 4.37}, "d_band_centre_of_the_bonded_atoms_when_clean_eV": -3.8, "largest_move_of_a_slab_atom_Å": 1.21, "wavenumbers_cm-1": "21i 31 38 75 82 92 102 107 109 116 132 147 159 192 204 532 571 590 661 668 672 676 1080 1170 1174 1387 1389 1396 1396 1441 2914 2920 2985 2991 2995 2996", "structure_Å": "Al1 0.00 0.00 2.59; C2 1.06 1.48 3.37; H3 0.59 2.46 3.18; H4 2.10 1.53 3.02; H5 1.10 1.33 4.46; C6 -1.14 -1.31 3.53; H7 -2.19 -0.97 3.55; H8 -0.79 -1.41 4.57; H9 -1.12 -2.31 3.08; H10 -1.25 0.96 1.70; Cu11 4.87 -1.62 0.40; I12 2.42 -1.94 2.69; Al(s) 1.14 -1.35 0.24; Al(s) -0.82 0.55 0.10; Al(s) 5.21 -1.43 -2.20; Cu(s) 6.15 -3.49 -0.87; Cu(s) 3.14 -0.41 -0.98; Al(s) 7.23 -1.31 0.07; Al(s) 3.72 -3.69 -0.02; Al(s) 5.18 0.73 0.09"}}, "doubts": ["Some of these results are doubtful; see the notes after them."], "notes_on_the_results": {"doubts": ["Cu* moves distant atoms of the slab by up to 0.63 Å, so its energy may include a change of the face itself.", "The top moves an atom of the slab by 1.21 Å, so it doesn't simply lie on the face as that was cut."]}, "run_times": ["a search for a fragment's poses with the learned potential PET-MAD (98 atoms): 1,267 s on 16 vCPUs (AMD EPYC).", "a search for a step's saddles with the learned potential PET-MAD (100 atoms): 3,927 s on 16 vCPUs (AMD EPYC).", "rev-vdW-DF2 search for a saddle and its ends in our DFT code, with the learned potential PET-MAD choosing the steps (100 atoms): 1,252 s on 16 vCPUs (AMD EPYC).", "rev-vdW-DF2 relaxation of a slab in our DFT code (88 atoms): 45 s on 16 vCPUs (AMD EPYC).", "rev-vdW-DF2 single point on a slab in our DFT code, with a search for lower electronic states, 3 runs (88 to 100 atoms): 29 to 381 s each on 16 vCPUs (AMD EPYC).", "r²SCAN+rVV10 single point on a slab in our DFT code, with a search for lower electronic states, 2 runs (88 to 100 atoms): 112 to 211 s each on 16 vCPUs (AMD EPYC).", "optB88-vdW single point on a slab in our DFT code, with a search for lower electronic states, 2 runs (88 to 100 atoms): 32 to 73 s each on 16 vCPUs (AMD EPYC).", "RPBE single point on a slab in our DFT code, with a search for lower electronic states, 2 runs (88 to 100 atoms): 34 to 67 s each on 16 vCPUs (AMD EPYC).", "searches for saddles and their ends with a learned potential, and not DFT (100 atoms): 31 s on one shared H100.", "rev-vdW-DF2 force constants of an adsorbate by finite differences in our DFT code, 2 runs (100 atoms): 1,375 to 1,491 s each on 16 vCPUs (AMD EPYC)."]}